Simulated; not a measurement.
{"material": "amorphous Ta₆₃Ga₃₇ oxide", "nominal_atomic_percent": {"Ga": 11.82, "O": 68.05, "Ta": 20.13}, "how_its_cells_were_made": "The learned potential PET-MAD-S 1.6 cooled 6 melts of about 100 atoms (starting temperature 3900 to 4400 K) at 85 to 97 K/ps, with its pressure corrected to DFT's, to 45% of their starting temperature, and then to 300 K in a few ps. VASP, in r²SCAN+rVV10 without spin, then relaxed each glass's atoms and volume at 0 K. Springs kept the hot anions from pairing. So fast a quench leaves more disorder than a real glass has, and the composition may really crystallise or unmix.", "cell": "Number 3 of 6. One cell's values scatter about the glass's.", "atoms_in_the_cell": {"Ga": 12, "O": 68, "Ta": 20}, "structure": {"method": "A learned potential's quench, last relaxed in r²SCAN+rVV10 by our DFT code.", "cubic_cell_side_angstrom": 11.131, "positions_angstrom": {"Ga": [[0.05, 2.03, 6.06], [6.83, 9.15, 1.07], [3.59, 8.82, 0.34], [3.66, 5.96, 10.72], [9.97, 2.75, 10.49], [11.03, 6.91, 5.36], [6.17, 6.24, 9.07], [4.39, 4.79, 5.06], [5.95, 9.35, 5.56], [1.64, 4.52, 6.12], [1.56, 0.53, 4.3], [9.42, 4.27, 5.28]], "O": [[2.06, 5.28, 7.74], [7.66, 9.41, 2.77], [2.15, 9.7, 1.16], [3.54, 1.1, 0.47], [7.46, 2.34, 4.17], [5.02, 10.85, 9.67], [5.29, 6.24, 5.73], [3.04, 9.24, 9.75], [3.36, 2.81, 8.93], [11.03, 5.11, 5.82], [7.16, 10.94, 0.19], [4.66, 7.0, 9.65], [4.77, 2.02, 4.38], [8.54, 8.85, 0.06], [6.03, 2.45, 1.07], [9.86, 3.95, 3.52], [4.56, 3.67, 6.52], [4.85, 9.4, 4.09], [9.45, 2.55, 6.13], [2.27, 4.85, 10.47], [6.14, 7.43, 1.22], [6.29, 0.07, 5.26], [0.61, 1.86, 1.44], [2.87, 0.64, 2.85], [10.78, 9.94, 0.11], [6.98, 6.6, 3.58], [8.99, 6.59, 1.93], [0.64, 6.95, 1.49], [0.64, 8.08, 10.13], [7.26, 5.71, 10.51], [10.62, 10.08, 8.43], [5.72, 4.36, 9.0], [7.75, 4.7, 5.78], [9.67, 9.23, 4.66], [9.82, 6.4, 10.61], [8.25, 3.5, 10.58], [9.26, 6.63, 4.85], [11.04, 8.21, 6.6], [10.06, 8.69, 2.34], [5.52, 0.65, 2.41], [3.09, 7.15, 0.9], [2.99, 11.11, 5.24], [1.41, 0.38, 10.35], [8.61, 10.86, 6.75], [5.37, 4.31, 3.52], [1.52, 4.59, 2.39], [1.35, 2.87, 6.94], [2.06, 10.29, 7.86], [4.37, 0.9, 7.46], [5.01, 9.24, 7.13], [7.16, 4.61, 1.62], [9.24, 0.47, 1.59], [0.29, 0.17, 5.88], [4.92, 4.92, 0.59], [7.21, 6.79, 7.71], [7.41, 8.32, 5.34], [0.74, 2.27, 4.22], [1.21, 7.2, 4.08], [10.18, 3.87, 0.94], [0.47, 10.87, 3.01], [2.64, 4.95, 4.71], [6.82, 2.09, 7.15], [9.15, 0.61, 4.36], [5.81, 2.1, 9.9], [4.02, 6.4, 3.03], [5.05, 9.8, 0.87], [9.48, 1.09, 9.93], [0.1, 3.32, 9.39]], "Ta": [[9.08, 10.82, 11.06], [10.52, 7.91, 0.46], [5.05, 2.63, 7.94], [8.77, 5.28, 0.57], [7.1, 6.44, 5.89], [6.35, 3.81, 10.8], [5.72, 5.98, 2.24], [6.0, 2.54, 3.09], [7.79, 1.21, 5.82], [1.9, 0.4, 1.13], [1.83, 3.88, 8.95], [1.13, 9.84, 9.51], [3.97, 10.33, 8.19], [9.77, 10.55, 3.14], [5.36, 0.66, 0.2], [10.3, 9.93, 6.57], [8.59, 7.84, 3.47], [4.43, 0.09, 4.01], [0.18, 3.31, 2.58], [2.09, 6.4, 2.66]]}}, "density": {"method": "The volume that VASP's r²SCAN+rVV10 gave after the learned potential's quench.", "known_error": "It was 4% from the measured density (root mean square) in 45 oxide glasses and dense films.", "g_per_cm3": 6.68}, "thermal_conductivity": {"method": "Calculated by the harmonic theory of Allen and Feldman, in r²SCAN+rVV10 without spin, by our plane-wave PAW DFT code. That relaxed the cell's atoms again at its volume, to 0.003 eV/Å, and found its force constants by perturbation theory, at 500 eV and Γ. They were interpolated to 4×4×4 wavevectors, with the long-ranged forces of the Born charges. A mode's diffusivity sums its couplings to the others by the heat flux, and we gave that sum's delta function a Gaussian's standard deviation of 1.1 meV, which is four spacings of the lower half of the modes. The modes have Bose–Einstein statistics, and the structure is frozen at every temperature. Anharmonicity, the long free paths of sound waves, any electrons' heat and a film's interfaces are left out.", "known_error": "It usually reads low, and it failed its check on films. For about 55 bulk oxide glasses at room temperature, it gave a median 0.8 of the measured value, and 0.65 to 1.1 for eight in ten. About a quarter of those were measured as diffusivities, which we multiplied by our own heat capacities. For 19 oxide and nitride films the median was 0.8 too, but that range was 0.5 to 1.6, and it predicted the changes between one laboratory's films no better than assuming none. In–Zn and In–Ga–Zn oxides read 0.45 to 0.75, and no oxide of Hf or Zr could be checked. Other temperatures are nearly unchecked, and the cold values can be much lower still, as Si₃N₄'s was at 100 K.", "at_300_k_w_per_m_k": 0.602, "along_x_y_and_z_at_300_k_w_per_m_k": [0.66, 0.589, 0.558], "by_temperature_w_per_m_k": {"100 K": 0.32, "150 K": 0.424, "200 K": 0.5, "250 K": 0.558, "300 K": 0.602, "400 K": 0.661, "500 K": 0.696, "600 K": 0.718}}, "dielectric_response": {"method": "Perturbation theory in r²SCAN+rVV10 by our DFT code, on a shifted 2×2×2 mesh, with the ions' part from the harmonic modes at Γ. One soft mode can dominate that part in a cell.", "known_error": "These weren't themselves checked against measurements. In 356 oxide cells both constants were a median 2% above those of a method in VASP, whose static constant erred by about 25% against measured oxides. That one was 1.6 to 1.8 times too high for five of nine films with much La or Zr, and only 0.4 to 0.6 of the four highest measured constants, those of Nb₂O₅, SrTa₂O₆, LaLuO₃ and a bismuth borate.", "electronic_dielectric_constant": 3.87, "static_dielectric_constant": 15.5, "mean_born_charges_e": {"Ga": 3.13, "O": -2.25, "Ta": 5.78}}, "run_times": ["r²SCAN+rVV10 relaxation, perturbation theory with a field and Allen–Feldman sums in our DFT code (100 atoms): 596 s on 16 vCPUs (AMD EPYC)."]}